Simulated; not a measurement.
{"formula": "Ba9In4", "space_group": "I4/m", "property": "phonon-limited electrical resistivity", "method": {"name": "An attempt at harmonic phonons and their coupling to the electrons by linear response in r²SCAN, without spin–orbit coupling, and then at the Boltzmann equation, whose result our own script scales to the converged plasma energy", "program": "dft", "known_error": "In our tests it gave 0.35 to 1.6 times the measured resistivities of 37 compounds, and typically 0.85 times."}, "caution": "Some of these results are doubtful; see the notes after them.", "values": {"resistivity_300K_microohm_cm": null}, "structure": {"cell": {"a": 14.111, "c": 6}, "sites": [["Ba", "2a", 0, 0, 0], ["Ba", "8h", 0.1158, 0.3704, 0], ["Ba", "8h", 0.3122, 0.6099, 0], ["In", "8h", 0.099, 0.7612, 0]], "relaxed_in": "r²SCAN", "starting_structure": "a calculated one from the Materials Project"}, "ground_state": {"method": "r²SCAN", "program": "dft", "energy_above_hull_meV_per_atom": 14, "magnetic_order": "ferromagnetic", "kind_of_order_is_decided_in_this_method": false}, "notes_on_the_results": {"notes": ["No value is given. The ground state has moments, which a run in PBEsol didn't keep, and this calculation is of the crystal without them.", "Its Fermi surface has features that are too fine for the mesh. There were 3 runs, in which the phonons' mesh, the k-points and the Fermi surface's mesh stood for supercells of the following widths. At 13, 27 and 80 Å, the Fermi surface wasn't well resolved, and λ was 0.69. At 13, 27 and 107 Å, the Fermi surface wasn't well resolved, and λ was 0.68. At 13, 27 and 161 Å, the same happened. No larger mesh was tried, by our limits on a calculation's memory and time. The run's numbers follow all the same. They may be far off.", "The DFT code relaxed the crystal again in r²SCAN, where its volume is 0.4% smaller. Linear response gave its harmonic phonons and their coupling to the electrons, on a mesh that stands for a supercell 13 Å wide. The electrons' smearing of 0.4 eV, with which the phonons were calculated, can hide a weak charge-density wave. For the sums over the Fermi surface, the phonons and their coupling were interpolated onto a much denser mesh.", "By the Boltzmann equation, phonons give a perfect crystal 361 μΩ cm at 300 K, as the inverse of its mean conductivity. It is 367 in the plane of a and b, and 350 along c.", "Carriers, in r²SCAN: a plasma energy of 1.57 eV, 1.60 states per eV per atom at the Fermi level, and a root mean square speed of 0.16 × 10⁶ m/s. The plasma energy is a root mean square over directions. It is 1.57 in the plane of a and b, and 1.58 along c. The density of states is averaged over much less than 0.1 eV, and a mean over that range differs from it.", "Scattering: λ = 0.68, and λ_tr = 0.70 with each collision counted by how much it turns the current. Half of λ_tr comes from phonons under 6.1 meV. The lifetime, by Drude's formula, is 5.50 fs.", "In μΩ cm, the resistivity is 1207 λ_tr over the square of the plasma energy in eV, times 0.99 for how fully 300 K excites the phonons, and times 1.07 for the rest: the current favours the states that scatter least, and the bands change within kT of the Fermi level. With only the temperature and the phonons' excitation changed, as in Ziman's formula, it rises by 0.337% per K at 300 K, and falls to 85.3 μΩ cm at 77 K, where that formula errs high. Half of the resistivity at 77 K comes from phonons under 5.8 meV.", "The mean free path, weighted by the current, is 1.21 nm. That is so short that a real crystal's resistivity would begin to saturate, below this value. A square wire 8 nm wide along c, the best of three directions at right angles, would have 388 μΩ cm, if its walls scatter every electron diffusely. Wires in other directions may differ: in our two tests on cubic metals, they gave up to 7% more in NiAl, and about twice as much in ReO₃.", "By Drude's formula, the resistivity is scaled from the plasma energy on the Fermi surface's mesh to the converged one. The mean free path isn't scaled, and its change with the mesh isn't given. With an eighth of the points on the mesh for the Fermi surface, the resistivity comes out within 1%, and the wire's differs by under 1%. The density of states on the mesh for the Fermi surface is 16% below the converged one, so λ is probably about as much too low. The figure that is given for the states at the Fermi level is the converged one, and not the mesh's. These numbers are from the run at 13, 27 and 161 Å. The phonons were calculated directly at none of the wavevectors that would double the primitive cell, so an instability there could be missed.", "The Fermi level lies on a narrow peak, where the density of states is 32% above its mean over about 0.2 eV either way. The smeared phonons don't feel that peak, and scattering would wash it out, so λ may be too high.", "The remaining notes are on the crystal's structure and ground state.", "The magnetic order is undecided, since a rougher run with opposed spins, which are slight within the atomic spheres, ended near or below parallel spins and wasn't followed up. DFT often gives a metal weak moments that the real one lacks, so this one's may not be real."]}, "run_times": {"this_property": ["r²SCAN single point (13 atoms, 24 k-points): 20 s on 4 vCPUs (Intel Xeon).", "r²SCAN relaxation, 2 runs (13 atoms): 12 s (81 k-points, 3 steps) and 12 s (160 k-points, 2 steps) on 16 vCPUs (AMD EPYC).", "r²SCAN DFPT electron–phonon coupling with its ground state, Boltzmann resistivity and Eliashberg equations, 3 runs (13 atoms, 24 k-points, 3-point q-mesh): from 3.8 h (5,184-point fine k- and q-mesh) to 4.2 h (648-point fine k- and q-mesh) on 60 vCPUs (Intel Xeon), summing to 12 h.", "Together these used 729 vCPU-hours."]}}